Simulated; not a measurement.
{"material": "Ta₅B₆ on In₂AsP(001)", "family": "metallic compounds on III–V and II–VI semiconductors", "design": {"semiconductor": "In2AsP", "face": "(001)", "contact": "Ta5B6"}, "name": "Ta₅B₆ on In₂AsP(001)", "semiconductor": "In2AsP", "semiconductor_face": "(001)", "contact": "Ta5B6", "contact_structure": "relaxed from COD 1511648", "contact_space_group": "Cmmm", "spin": "none, so any magnetic order is left out", "terminating_element": null, "segregated_element": null, "method": "Periodic cells of alternating semiconductor and contact, each with two interfaces and its own orientation of the contact, which takes the strain. The learned potential PET-MAD chose each cell's endings and arrangement. Our DFT code then relaxed all but the semiconductor's middle in r²SCAN (PAW, 480 eV). A barrier joins r²SCAN's Fermi level to the bulk's HSE06 band edges through the electrostatic potential in that middle, with spin–orbit coupling in the valence edge. It and the interface energy are means of the cell's two interfaces. The interface energy is against the bulk semiconductor and the strained contact, whose strain energy is the learned potential's, at the chemical potentials given, which are in the middle of any range that is left free, and against the pure element for any added atoms. That with no reservoir has each cell at the potentials that favour it least, of those that the two crystals allow with the difference between the two mixed elements held as given. A relaxation has settled once its forces are under 0.12 eV/Å and the next step promises under 0.03 eV, or once they are under 0.35 eV/Å and two steps have gained under 0.03 eV.", "check_against_measurements": {"summary": "This method failed its comparison with measurements on such contacts. Against 47 published barriers of cleanly laid contacts on III–V crystals, nearly all pure metals and two on an antimony-covered face, it was 0.30 eV off (root mean square), and 0.19 eV too low on average. The difference between two contacts on one crystal was 0.22 eV off, which is worse than the 0.17 eV of predicting none, though the difference between two semiconductors under one metal did beat that. These compounds, the ordered alloys and interface energies are unchecked. So these values are this method's, and aren't known to be a real contact's.", "properties": {}}, "notes": ["with one cell, the barrier is that of the arrangement found, and another search could give a different one", "arsenic's chemical potential is against its layers as r²SCAN relaxed them, which lie much further apart than in grey arsenic", "every interface is clean and at 0 K; the search lets the outer 3 to 4 Å of each crystal mix, which for a reactive metal can take up most or all of the contact, as that may be only 11 Å thick", "the search is short and can miss the lowest arrangement, and the barriers have no image lowering or band bending", "the k-mesh is shifted to leave out the zone's centre, so states at a band's very edge aren't sampled; a negative barrier means that the Fermi level lies in the band, and its size is rough", "VASP supplied the band edges' small steps from the k-mesh to the true extrema, and the spin–orbit shift", "the two mixed elements' chemical potentials differ as the energies of formation of InAs and InP do, or as nearly as the contact allows", "In₂AsP is an ordered crystal, which stands for the alloy with equal parts"], "caution": "Some of these results are doubtful; see the notes after them.", "electron_barrier_eV": 0.04, "hole_barrier_eV": 0.71, "hse06_band_gap_eV": 0.75, "interface_energy_J_per_m2": 1.27, "interface_energy_with_no_reservoir_J_per_m2": 2.31, "values_are": "means over the cells", "cells_without_a_result": 0, "barrier_standard_error_eV": 0.14, "barrier_standard_error_is": "from the 0.14 eV by which such a contact's cells usually scatter", "chemical_potentials_against_the_elements_eV": {"In": -0.37, "As": -0.39, "P": -0.37, "Ta": -0.93, "B": -0.78}, "cells": [{"contact_face": "(010)", "contact_strains_percent": [0.7, -3.7], "area_angstrom2": 90.2, "formula": "As25B54In45P29Ta54", "electron_barrier_eV": 0.04, "hole_barrier_eV": 0.71, "interface_energy_J_per_m2": 1.27, "k_mesh": [4, 4, 1], "largest_force_eV_per_angstrom": 0.197, "relaxation_settled": true, "thickest_mixed_layer_angstrom": 0.0, "contact_atoms": 108, "contact_atoms_over_3.6_angstrom_from_the_semiconductors": 62, "structure_from_the_learned_potential": {"lattice_angstrom": [[-8.495, 4.248, 0.0], [-4.247, -8.496, 0.0], [-2.94, 1.349, 42.292]], "species": ["Ta", "Ta", "Ta", "Ta", "Ta", "Ta", "Ta", "Ta", "Ta", "B", "B", "B", "B", "B", "B", "B", "B", "B", "B", "B", "B", "B", "B", "B", "B", "B", "B", "Ta", "Ta", "Ta", "Ta", "Ta", "Ta", "Ta", "Ta", "Ta", "P", "P", "P", "P", "P", "P", "P", "In", "In", "In", "In", "In", "As", "As", "As", "As", "As", "In", "In", "In", "In", "In", "P", "P", "P", "P", "P", "In", "In", "In", "In", "In", "As", "As", "As", "As", "As", "In", "In", "In", "In", "In", "P", "P", "P", "P", "P", "In", "In", "In", "In", "In", "As", "As", "As", "As", "As", "In", "In", "In", "In", "In", "P", "P", "P", "P", "P", "In", "In", "In", "In", "In", "As", "As", "As", "As", "As", "In", "In", "In", "In", "In", "P", "P", "P", "P", "P", "In", "In", "In", "In", "In", "As", "As", "As", "As", "As", "P", "P", "Ta", "Ta", "Ta", "Ta", "Ta", "Ta", "Ta", "Ta", "Ta", "B", "B", "B", "B", "B", "B", "B", "B", "B", "B", "B", "B", "B", "B", "B", "B", "B", "B", "Ta", "Ta", "Ta", "Ta", "Ta", "Ta", "Ta", "Ta", "Ta", "Ta", "Ta", "Ta", "Ta", "Ta", "Ta", "Ta", "Ta", "Ta", "B", "B", "B", "B", "B", "B", "B", "B", "B", "B", "B", "B", "B", "B", "B", "B", "B", "B", "Ta", "Ta", "Ta", "Ta", "Ta", "Ta", "Ta", "Ta", "Ta"], "cartesian_positions_angstrom": [[-8.458, 3.907, -17.837], [-5.621, -4.583, -17.836], [-2.799, 1.072, -17.836], [-11.284, -1.748, -17.827], [-9.871, 1.073, -17.82], [-5.626, 2.49, -17.822], [-8.458, -3.173, -17.818], [-7.044, -0.343, -17.813], [-4.213, -1.755, -17.809], [-4.918, -6.709, -17.088], [-7.75, -5.302, -17.087], [-10.584, -3.879, -17.078], [-2.088, -1.046, -17.071], [-3.503, -3.875, -17.054], [-7.751, 1.781, -17.056], [-6.334, -2.467, -17.052], [-4.918, 0.363, -17.051], [-9.159, -1.046, -17.036], [-12.006, -3.163, -16.155], [-6.329, -6.007, -16.16], [-9.164, 2.494, -16.145], [-6.319, 1.058, -16.116], [-7.733, -1.757, -16.11], [-10.583, -0.333, -16.105], [-4.933, -3.195, -16.079], [-9.154, -4.602, -16.077], [-3.505, -0.307, -16.075], [-1.36, 0.385, -15.307], [-7.046, 3.194, -15.29], [-4.22, -5.31, -15.259], [-7.065, -3.918, -15.286], [-9.866, -2.47, -15.271], [-4.2, 1.81, -15.249], [-2.814, -2.411, -15.227], [-5.588, -1.094, -15.21], [-8.452, 0.388, -15.205], [-6.313, -6.021, -14.095], [-6.29, 1.124, -14.059], [-10.627, -0.346, -14.058], [-11.949, -3.192, -14.002], [-7.731, -1.885, -13.983], [-9.181, 2.559, -13.943], [-4.194, -1.783, -13.203], [-8.506, -4.896, -12.397], [-4.174, 0.47, -12.012], [-8.461, 0.023, -12.052], [-4.412, -4.109, -12.165], [-8.498, 4.089, -11.774], [-10.454, -4.288, -10.553], [-6.527, -4.274, -10.599], [-2.206, -4.261, -10.567], [-6.332, 0.039, -10.486], [-2.147, 0.058, -10.362], [-6.375, 2.14, -8.92], [-10.611, -2.126, -8.975], [-6.358, -6.274, -8.908], [-6.383, -2.146, -8.99], [-2.13, -2.168, -8.941], [-8.495, -6.372, -7.501], [-8.495, -2.124, -7.501], [-4.247, -6.372, -7.501], [-4.247, -2.124, -7.501], [-8.495, 2.124, -7.501], [-8.495, -4.248, -6.048], [-8.495, 0.0, -6.048], [-4.247, -4.248, -6.048], [-4.247, 0.0, -6.048], [0.0, 0.0, -6.048], [-10.618, -4.248, -4.501], [-10.618, 0.0, -4.501], [-6.371, -4.248, -4.501], [-6.371, 0.0, -4.501], [-2.124, 0.0, -4.501], [-6.371, 2.124, -2.952], [-10.618, -2.124, -2.952], [-6.371, -6.372, -2.952], [-6.371, -2.124, -2.952], [-2.124, -2.124, -2.952], [-8.495, -6.372, -1.5], [-8.495, -2.124, -1.5], [-4.247, -6.372, -1.5], [-4.247, -2.124, -1.5], [-8.495, 2.124, -1.5], [-8.495, -4.248, -0.047], [-8.495, 0.0, -0.047], [-4.247, -4.248, -0.047], [-4.247, 0.0, -0.047], [0.0, 0.0, -0.047], [-10.618, -4.248, 1.5], [-10.618, 0.0, 1.5], [-6.371, -4.248, 1.5], [-6.371, 0.0, 1.5], [-2.124, 0.0, 1.5], [-6.371, 2.124, 3.048], [-10.618, -2.124, 3.048], [-6.371, -6.372, 3.048], [-6.371, -2.124, 3.048], [-2.124, -2.124, 3.048], [-8.495, -6.372, 4.501], [-8.495, -2.124, 4.501], [-4.247, -6.372, 4.501], [-4.247, -2.124, 4.501], [-8.495, 2.124, 4.501], [-8.495, -4.248, 5.954], [-8.495, 0.0, 5.954], [-4.247, -4.248, 5.954], [-4.247, 0.0, 5.954], [0.0, 0.0, 5.954], [-10.618, -4.248, 7.501], [-10.618, 0.0, 7.501], [-6.371, -4.248, 7.501], [-6.371, 0.0, 7.501], [-2.124, 0.0, 7.501], [-6.356, 2.12, 9.059], [-10.625, -2.129, 9.082], [-6.35, -6.401, 9.018], [-6.401, -2.091, 9.028], [-2.173, -2.115, 9.024], [-8.554, 2.106, 10.47], [-4.202, 2.064, 10.489], [-4.275, -2.064, 10.495], [-4.261, -6.445, 10.548], [-8.491, -2.112, 10.581], [-4.863, -4.233, 11.732], [-7.721, -4.292, 11.73], [-8.356, 0.05, 11.993], [-8.509, 4.154, 12.021], [-4.215, -0.026, 12.072], [-6.297, 0.806, 13.462], [-2.147, -0.846, 13.874], [-10.94, -3.996, 13.998], [-3.668, -4.091, 14.114], [-7.795, -5.489, 14.231], [-9.256, -0.996, 14.394], [-6.402, -2.492, 14.462], [-5.787, 2.421, 15.603], [-8.607, -3.244, 15.618], [-10.05, 1.062, 15.664], [-11.37, -1.832, 15.675], [-7.114, -0.374, 15.675], [-4.244, -1.852, 15.683], [-8.604, 3.848, 15.706], [-5.716, -4.656, 15.717], [-2.874, 0.965, 15.738], [-7.892, 1.741, 16.476], [-5.028, -6.789, 16.49], [-4.992, 0.294, 16.489], [-6.435, -2.524, 16.509], [-9.273, -1.09, 16.544], [-7.877, -5.383, 16.549], [-10.696, -3.958, 16.566], [-3.598, -3.944, 16.596], [-2.199, -1.122, 16.63], [-7.866, -1.825, 17.448], [-9.284, -4.666, 17.452], [-10.685, -0.399, 17.472], [-6.44, 1.027, 17.471], [-5.017, -3.231, 17.481], [-12.108, -3.244, 17.483], [-6.448, -6.079, 17.494], [-9.284, 2.428, 17.509], [-3.607, -0.418, 17.525], [-7.161, -3.946, 18.224], [-5.736, -1.108, 18.235], [-8.565, 0.312, 18.238], [-9.981, -2.535, 18.242], [-7.153, 3.128, 18.248], [-4.333, 1.714, 18.248], [-4.314, -5.367, 18.256], [-1.483, 0.306, 18.284], [-2.901, -2.538, 18.297], [-12.103, -3.239, 20.097], [-10.686, -0.409, 20.099], [-9.272, 2.424, 20.105], [-9.276, -4.654, 20.091], [-7.858, -1.82, 20.081], [-6.446, 1.009, 20.089], [-6.446, -6.067, 20.088], [-5.032, -3.237, 20.091], [-3.615, -0.406, 20.101], [-1.489, 0.302, 20.85], [-4.319, -5.361, 20.845], [-2.905, -2.533, 20.854], [-7.15, 3.132, 20.846], [-9.98, -2.531, 20.842], [-8.565, 0.299, 20.845], [-4.321, 1.717, 20.84], [-7.152, -3.945, 20.837], [-5.739, -1.115, 20.841], [-8.564, 3.841, 21.886], [-11.396, -1.824, 21.882], [-9.982, 1.007, 21.888], [-5.736, 2.424, 21.877], [-8.565, -3.237, 21.872], [-7.152, -0.408, 21.877], [-2.903, 1.01, 21.879], [-5.735, -4.654, 21.876], [-4.32, -1.825, 21.884], [-5.026, -6.777, 22.63], [-3.611, -3.948, 22.638], [-2.194, -1.116, 22.636], [-10.688, -3.946, 22.631], [-9.273, -1.115, 22.634], [-7.859, 1.715, 22.636], [-7.858, -5.361, 22.625], [-6.443, -2.53, 22.631], [-5.03, 0.3, 22.63]]}, "structure_relaxed_in_r2scan": {"lattice_angstrom": [[-8.495, 4.248, 0.0], [-4.247, -8.496, 0.0], [-2.919, 1.299, 42.534]], "species": ["Ta", "Ta", "Ta", "Ta", "Ta", "Ta", "Ta", "Ta", "Ta", "B", "B", "B", "B", "B", "B", "B", "B", "B", "B", "B", "B", "B", "B", "B", "B", "B", "B", "Ta", "Ta", "Ta", "Ta", "Ta", "Ta", "Ta", "Ta", "Ta", "P", "P", "P", "P", "P", "P", "P", "In", "In", "In", "In", "In", "As", "As", "As", "As", "As", "In", "In", "In", "In", "In", "P", "P", "P", "P", "P", "In", "In", "In", "In", "In", "As", "As", "As", "As", "As", "In", "In", "In", "In", "In", "P", "P", "P", "P", "P", "In", "In", "In", "In", "In", "As", "As", "As", "As", "As", "In", "In", "In", "In", "In", "P", "P", "P", "P", "P", "In", "In", "In", "In", "In", "As", "As", "As", "As", "As", "In", "In", "In", "In", "In", "P", "P", "P", "P", "P", "In", "In", "In", "In", "In", "As", "As", "As", "As", "As", "P", "P", "Ta", "Ta", "Ta", "Ta", "Ta", "Ta", "Ta", "Ta", "Ta", "B", "B", "B", "B", "B", "B", "B", "B", "B", "B", "B", "B", "B", "B", "B", "B", "B", "B", "Ta", "Ta", "Ta", "Ta", "Ta", "Ta", "Ta", "Ta", "Ta", "Ta", "Ta", "Ta", "Ta", "Ta", "Ta", "Ta", "Ta", "Ta", "B", "B", "B", "B", "B", "B", "B", "B", "B", "B", "B", "B", "B", "B", "B", "B", "B", "B", "Ta", "Ta", "Ta", "Ta", "Ta", "Ta", "Ta", "Ta", "Ta"], "cartesian_positions_angstrom": [[-8.463, 3.972, -18.028], [-5.623, -4.521, -18.009], [-2.804, 1.129, -18.017], [-11.288, -1.685, -17.999], [-9.882, 1.132, -17.998], [-5.641, 2.554, -17.996], [-8.469, -3.106, -17.984], [-7.06, -0.277, -18.004], [-4.216, -1.699, -17.965], [-4.917, -6.648, -17.265], [-7.763, -5.24, -17.27], [-10.592, -3.816, -17.229], [-2.092, -0.982, -17.234], [-3.518, -3.816, -17.188], [-7.77, 1.838, -17.224], [-6.336, -2.402, -17.243], [-4.923, 0.421, -17.238], [-9.164, -0.97, -17.199], [-12.026, -3.092, -16.333], [-6.333, -5.948, -16.327], [-9.176, 2.557, -16.33], [-6.341, 1.107, -16.294], [-7.739, -1.692, -16.264], [-10.586, -0.265, -16.262], [-4.942, -3.139, -16.224], [-9.163, -4.538, -16.234], [-3.503, -0.242, -16.231], [-1.351, 0.454, -15.439], [-7.084, 3.259, -15.432], [-4.24, -5.288, -15.359], [-7.051, -3.849, -15.486], [-9.91, -2.389, -15.413], [-4.218, 1.852, -15.479], [-2.771, -2.351, -15.367], [-5.62, -1.013, -15.39], [-8.44, 0.455, -15.302], [-6.417, -5.929, -14.209], [-6.235, 1.217, -14.17], [-10.632, -0.269, -14.178], [-11.954, -3.161, -14.046], [-7.745, -1.864, -14.15], [-9.187, 2.624, -14.035], [-4.251, -1.787, -13.375], [-8.458, -5.398, -11.835], [-4.187, 0.197, -11.844], [-8.496, 0.375, -12.147], [-4.402, -4.167, -12.324], [-8.49, 4.067, -11.844], [-10.5, -4.286, -10.518], [-6.41, -4.262, -10.575], [-2.212, -4.25, -10.658], [-6.438, -0.014, -10.481], [-2.078, 0.008, -10.312], [-6.385, 2.107, -8.924], [-10.604, -2.08, -9.002], [-6.341, -6.291, -8.904], [-6.393, -2.156, -8.966], [-2.132, -2.232, -8.945], [-8.495, -6.372, -7.501], [-8.495, -2.124, -7.501], [-4.247, -6.372, -7.501], [-4.247, -2.124, -7.501], [-8.495, 2.124, -7.501], [-8.495, -4.248, -6.048], [-8.495, 0.0, -6.048], [-4.247, -4.248, -6.048], [-4.247, 0.0, -6.048], [0.0, 0.0, -6.048], [-10.618, -4.248, -4.501], [-10.618, 0.0, -4.501], [-6.371, -4.248, -4.501], [-6.371, 0.0, -4.501], [-2.124, 0.0, -4.501], [-6.371, 2.124, -2.952], [-10.618, -2.124, -2.952], [-6.371, -6.372, -2.952], [-6.371, -2.124, -2.952], [-2.124, -2.124, -2.952], [-8.495, -6.372, -1.5], [-8.495, -2.124, -1.5], [-4.247, -6.372, -1.5], [-4.247, -2.124, -1.5], [-8.495, 2.124, -1.5], [-8.495, -4.248, -0.047], [-8.495, 0.0, -0.047], [-4.247, -4.248, -0.047], [-4.247, 0.0, -0.047], [0.0, 0.0, -0.047], [-10.618, -4.248, 1.5], [-10.618, 0.0, 1.5], [-6.371, -4.248, 1.5], [-6.371, 0.0, 1.5], [-2.124, 0.0, 1.5], [-6.371, 2.124, 3.048], [-10.618, -2.124, 3.048], [-6.371, -6.372, 3.048], [-6.371, -2.124, 3.048], [-2.124, -2.124, 3.048], [-8.495, -6.372, 4.501], [-8.495, -2.124, 4.501], [-4.247, -6.372, 4.501], [-4.247, -2.124, 4.501], [-8.495, 2.124, 4.501], [-8.495, -4.248, 5.954], [-8.495, 0.0, 5.954], [-4.247, -4.248, 5.954], [-4.247, 0.0, 5.954], [0.0, 0.0, 5.954], [-10.618, -4.248, 7.501], [-10.618, 0.0, 7.501], [-6.371, -4.248, 7.501], [-6.371, 0.0, 7.501], [-2.124, 0.0, 7.501], [-6.362, 2.121, 9.07], [-10.616, -2.134, 9.087], [-6.355, -6.4, 9.022], [-6.387, -2.094, 9.035], [-2.162, -2.118, 9.027], [-8.558, 2.089, 10.475], [-4.206, 2.072, 10.487], [-4.26, -2.055, 10.487], [-4.264, -6.428, 10.527], [-8.477, -2.128, 10.555], [-4.862, -4.216, 11.723], [-7.716, -4.29, 11.746], [-8.412, 0.018, 11.997], [-8.603, 4.162, 11.989], [-4.245, -0.008, 12.063], [-6.328, 0.811, 13.496], [-2.161, -0.804, 13.944], [-11.074, -4.005, 13.959], [-3.703, -4.108, 14.138], [-7.786, -5.467, 14.22], [-9.233, -0.934, 14.368], [-6.368, -2.461, 14.455], [-5.764, 2.472, 15.648], [-8.56, -3.192, 15.666], [-10.042, 1.044, 15.72], [-11.327, -1.82, 15.714], [-7.138, -0.389, 15.736], [-4.251, -1.86, 15.72], [-8.603, 3.866, 15.745], [-5.724, -4.642, 15.786], [-2.874, 1.008, 15.774], [-7.89, 1.767, 16.531], [-5.018, -6.785, 16.554], [-4.98, 0.323, 16.541], [-6.427, -2.515, 16.578], [-9.266, -1.082, 16.636], [-7.876, -5.361, 16.631], [-10.672, -3.945, 16.608], [-3.575, -3.938, 16.659], [-2.192, -1.103, 16.654], [-7.854, -1.817, 17.544], [-9.262, -4.639, 17.535], [-10.67, -0.392, 17.571], [-6.427, 1.045, 17.488], [-5.006, -3.224, 17.56], [-12.087, -3.233, 17.522], [-6.436, -6.067, 17.563], [-9.272, 2.439, 17.553], [-3.595, -0.403, 17.559], [-7.14, -3.928, 18.314], [-5.729, -1.1, 18.297], [-8.545, 0.32, 18.312], [-9.966, -2.52, 18.325], [-7.134, 3.143, 18.319], [-4.318, 1.729, 18.327], [-4.302, -5.36, 18.315], [-1.471, 0.314, 18.342], [-2.887, -2.526, 18.352], [-12.088, -3.23, 20.16], [-10.672, -0.398, 20.168], [-9.257, 2.435, 20.167], [-9.262, -4.642, 20.164], [-7.844, -1.81, 20.154], [-6.432, 1.023, 20.157], [-6.431, -6.057, 20.154], [-5.016, -3.227, 20.157], [-3.602, -0.393, 20.161], [-1.474, 0.312, 20.909], [-4.304, -5.349, 20.91], [-2.892, -2.521, 20.913], [-7.138, 3.146, 20.905], [-9.969, -2.518, 20.904], [-8.551, 0.31, 20.905], [-4.308, 1.73, 20.899], [-7.133, -3.931, 20.902], [-5.724, -1.104, 20.896], [-8.552, 3.85, 21.956], [-11.38, -1.813, 21.958], [-9.963, 1.016, 21.959], [-5.725, 2.438, 21.951], [-8.553, -3.224, 21.949], [-7.137, -0.395, 21.952], [-2.888, 1.02, 21.951], [-5.72, -4.641, 21.95], [-4.305, -1.814, 21.955], [-5.012, -6.765, 22.698], [-3.594, -3.936, 22.703], [-2.181, -1.109, 22.697], [-10.676, -3.934, 22.709], [-9.257, -1.103, 22.709], [-7.848, 1.724, 22.703], [-7.843, -5.348, 22.686], [-6.428, -2.52, 22.697], [-5.012, 0.31, 22.696]]}}], "notes_on_the_results": {"notes": ["in cell 1 the two interfaces together are rich in the semiconductor's anions, as the search could choose among a face's endings and add atoms; a real contact with fewer to draw on could have another barrier", "at electron barriers under 0.10 eV the Fermi level is inside r²SCAN's own conduction band, whose electrons may hold the barrier up", "the search could add or remove atoms at the chemical potentials given, as if from a reservoir, and the interface energy includes what that gained; had the two crystals been their only source, with pure elements left over or the alloy's proportions shifted, the same cells would give 2.31 J/m², or less if those elements reacted in turn", "along (001) this ordered alloy is a stack of pure planes, and the search tried only three of each face's four endings, so which parent compound's layer meets the contact, and a surplus of up to a plane, may come from that limit or from only a slight preference"]}, "run_times": ["structure search with the learned potential PET-MAD, 3 runs (195 to 237 atoms): 1,410 to 1,915 s each on 16 vCPUs (AMD EPYC).", "r²SCAN relaxation in our DFT code (207 atoms): 873 s on 16 vCPUs (AMD EPYC).", "r²SCAN single point in our DFT code (207 atoms): 480 s on 60 vCPUs (AMD EPYC)."]}